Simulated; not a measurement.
{"formula": "SrPTe3", "space_group": "P2_1/c", "property": "point defect", "of": {"defect": "Se on P's site"}, "method": {"name": "HSE06 supercell at one k-point, with the atoms held where r²SCAN+rVV10 left them after a search in PBEsol, and corrected for its size", "program": "VASP 6.6.1, with our DFT code for the band gap and the permittivities, and pydefect 0.10.1 for the correction"}, "notes": ["Charges from +1 to −3 were calculated, in a supercell of 60 atoms whose images lie 11.2 Å apart. There, at one mean-value k-point, away from Γ, VASP relaxed 20 defect structures with PBEsol, and then, with r²SCAN+rVV10, the best at each charge that the defect held. A relaxation stops, often at its first step in the second functional, once it is predicted to gain under 4 meV more in the first or 8 meV in the second, and that gain is counted. One that runs out of steps may have up to 50 meV left. The size correction (after Kumagai and Oba) uses a static permittivity of 11.3 to 13.6 by axis.", "Only the nearest neighbours are listed, so longer bonds may be left out.", "The remaining notes are on the crystal's structure and ground state.", "The gap in r²SCAN+rVV10 is typically 20 to 30% too narrow, by our tests."], "caution": "Some of these results are doubtful; see the notes after them.", "structure": {"cell": {"a": 7.653, "b": 8.181, "c": 12.729, "beta": 124.59}, "sites": [["Sr", "4e", 0.2223, 0.1022, 0.2546], ["P", "4e", 0.1124, 0.6027, 0.0591], ["Te", "4e", 0.1226, 0.1913, 0.9482], ["Te", "4e", 0.2696, 0.715, 0.9503], ["Te", "4e", 0.3774, 0.0102, 0.7705]], "relaxed_in": "r²SCAN+rVV10", "starting_structure": "a calculated one from the Alexandria database"}, "values": {"host_band_gap_eV": 1.85, "stable_charges": [1, -1, -3], "transition_levels": [{"charges": "+1/-1", "above_valence_band_eV": 1.19, "below_conduction_band_eV": 0.66}, {"charges": "-1/-3", "above_valence_band_eV": 1.79, "below_conduction_band_eV": 0.06}]}, "ground_state": {"method": "r²SCAN+rVV10", "program": "our DFT code", "energy_above_hull_meV_per_atom": 32, "magnetic_order": "none"}, "notes_on_the_results": {"notes": ["VASP then ran HSE06 on five of the defect's structures and on the perfect cell, with the atoms held. Those are the states that were stable in r²SCAN or might become so, and the hybrid hasn't tested any other charge. The valence-band top is the perfect cell's highest level, moved by r²SCAN's step from its k-point to the true top, and the gap of 1.9 eV is HSE06's by our DFT code. These values leave out spin–orbit coupling, which narrows the ground state's gap by 0.06 eV.", "As the Fermi level rises through the gap, the defect's charge goes from +1 to −1, then −3. (+1/−1) lies 1.19 eV above the valence-band top and 0.66 eV below the conduction-band bottom. It takes more than one electron at once (negative U), and there the charge 0 lies 0.17 eV higher. (−1/−3) lies 1.79 eV above the valence-band top and 0.06 eV below the conduction-band bottom. It takes more than one electron at once (negative U), and there the charge −2 lies 0.11 eV higher.", "Counting from the valence-band top, the study from r²SCAN+rVV10's energies, in the same gap, has (+1/−1) at 1.10 eV; (−1/−3) at 1.75 eV.", "At a charge of +1, it has 1 P at 2.39 Å and 2 Te at 2.56 to 2.79 Å, where P had 1 P at 2.26 Å and 3 Te at 2.43 to 2.47 Å (of which 1 Te is now 3.12 Å away), and one Te atom has moved 0.8 Å away from the defect's site. At a charge of −1, it has 3 Te at 2.59 to 2.79 Å, where P had 1 P at 2.26 Å and 3 Te at 2.43 to 2.47 Å (of which 1 P is now 3.55 Å away), and lies 1.5 Å off the site. At a charge of −3, it has 3 Te at 2.62 to 3.13 Å and 1 P at 2.73 Å, where P had 1 P at 2.26 Å and 3 Te at 2.43 to 2.47 Å, and lies 0.8 Å off the site, and 2 Te atoms have moved 0.8 to 0.9 Å off their sites.", "That near the conduction-band bottom, and at so high a charge, (−1/−3) may not lie in the gap at all, given the error of the correction for the cell's size."], "on_the_method": {"known_error": "Twenty donors' levels were 0.13 eV from measured ones on average, but the eight deeper than 0.1 eV were 0.3 off and the worst 1.2."}}, "run_times": {"this_property": ["Our DFT code, r²SCAN single point (20 atoms, 18 k-points): 14 s on 4 vCPUs (Intel Xeon).", "Our DFT code, r²SCAN single point (20 atoms, 60 k-points): 16 s on 16 vCPUs (AMD EPYC).", "Our DFT code, r²SCAN single point with band energies, 4 runs (20 atoms): from 18 s (36 k-points, bands at 4 k-points) to 29 s (18 k-points, bands at 70 k-points) on 16 vCPUs, summing to 96 s.", "Our DFT code, r²SCAN single point with band energies (20 atoms, 18 k-points, bands at 8 k-points): 21 s on 4 vCPUs (Intel Xeon).", "Our DFT code, HSE06 single point with band energies (20 atoms, 24 k-points, bands at 6 k-points): 9.5 min on 32 vCPUs (Intel Xeon).", "Our DFT code, r²SCAN DFPT Γ-point phonons, permittivity and Born charges with their ground state (20 atoms, 24 k-points, further k-points of its own for the field's response): 1.8 min on 16 vCPUs (AMD EPYC).", "pydefect, finite-size charge corrections, 25 runs: 2 to 3 s each on 4 vCPUs (AMD EPYC), summing to 61 s.", "Its runs, timed or not, include those on the perfect crystal, and the semilocal search for the defect's structures."]}}